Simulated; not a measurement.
{"formula": "TlIn2PaCl8", "space_group": "P2/m", "property": "spin–orbit splittings at the band edges", "method": {"name": "r²SCAN with spin–orbit coupling", "program": "dft", "known_error": "In our tests on 11 semiconductors with no atom heavier than tellurium, r²SCAN's split-off energies were typically 5% under the measured ones (in Carrier and Wei, arXiv:cond-mat/0403409), while its gaps are usually too narrow, and its spin splittings have had only one test against measurement (Sakano et al., arXiv:1205.3005)."}, "notes": ["The bands, and so the gap, were made self-consistent with spin–orbit coupling, with no atom moved.", "The crystal has an inversion, which with time reversal keeps every level twofold, so no band's spins are split.", "Coordinates of k are in the reciprocal axes of the conventional cell.", "The remaining notes are on the crystal's structure and ground state.", "Few compounds of Pa have been made, so a missing competing phase is likelier than usual.", "Where empty 5f levels set the gap, that in r²SCAN+rVV10 can be far narrower than a hybrid functional's, and we haven't tested it against measurement.", "With spin–orbit coupling a gap in r²SCAN+rVV10 is usually too narrow, so it needn't be nearer the real one than the gap without."], "caution": "The crystal's structure or ground state is in some doubt; see the notes after the results.", "values": {"r²SCAN_gap_without_the_coupling_eV": 0.89, "r²SCAN_gap_with_the_coupling_eV": 0.74, "valence_top_at": "near k = (0.29, 0, −0.38)", "conduction_bottom_at": "zone-boundary point k = (0, 0, 0.5)", "valence_spin_splitting_meV": 0, "valence_spin_splitting_coefficient_α_eV_Å": 0, "conduction_spin_splitting_meV": 0, "conduction_spin_splitting_coefficient_α_eV_Å": 0}, "structure": {"cell": {"a": 5.812, "b": 9.415, "c": 7.362, "beta": 104.98}, "sites": [["Tl", "1a", 0, 0, 0], ["In", "2l", 0.5, 0.2226, 0.5], ["Pa", "1b", 0, 0.5, 0], ["Cl", "2m", 0.5324, 0, 0.2555], ["Cl", "2n", 0.4227, 0.5, 0.2038], ["Cl", "4o", 0.0661, 0.2995, 0.7797]], "relaxed_in": "r²SCAN+rVV10", "starting_structure": "a calculated one from the Alexandria database"}, "ground_state": {"method": "r²SCAN+rVV10", "program": "dft", "energy_above_hull_meV_per_atom": 80, "magnetic_order": "none"}, "notes_on_the_results": {"notes": ["Without the coupling, the conduction edge at the zone-boundary point k = (0.5, 0, −0.5) has three levels within 271 meV. With it, the second pair of levels there lies 347 meV higher than the first, and the third 449 meV higher. The closest fit to one threefold level has a split-off energy of 309 meV. That doesn't count as a value, since they may be unrelated f levels of Pa.", "Without the coupling, the valence edge isn't a threefold level that lies clear of the other bands, so it gets no split-off energy.", "The remaining notes are on the crystal's structure and ground state.", "The crystal's relaxation moved far from the starting structure."]}, "run_times": {"this_property": ["r²SCAN single point, 2 runs (12 atoms): 11 s (24 k-points) and 41 s (96 k-points) on 4 vCPUs (Intel Xeon).", "r²SCAN single point with band energies (12 atoms, 60 k-points, bands at 129 k-points): 18 s on 16 vCPUs (Intel Xeon).", "r²SCAN single point with band energies (12 atoms, 60 k-points, bands at 16 k-points): 33 s on 4 vCPUs (Intel Xeon).", "r²SCAN+SOC single point with band energies (12 atoms, 40 k-points, with a search for the band edges over many further k-points): 20 s on 16 vCPUs (Intel Xeon).", "Together these used 16 vCPU-minutes."]}}